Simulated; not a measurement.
{"series": "Slip in L1₀ CoPt", "what_changes": "the fault or slip", "about": "These values are gathered from the members' own records, and the series may have further members that aren't given here. A pair of members is compared in the methods that have both. The methods disagree on it if two put it in opposite orders, each by more than any stated margin, and it's otherwise too close to tell if one is within that margin. Signs are counted likewise. A percentage is null where the mean size is within the margin. Agreement between methods doesn't show that they're right.", "quantities": [{"quantity": "the highest energy on the straight path, in mJ/m²", "methods_and_checks": ["The energy of slip hasn't been checked against measurements."], "members": [{"member": "slip by 1/2[1 -1 0] on (1 1 1)"}, {"member": "slip by 1/2[1 0 -1] on (1 1 1)"}, {"member": "slip by 1/6[1 1 -2] on (1 1 1)"}]}, {"quantity": "the highest energy on the path that relaxes sideways, in mJ/m²", "methods_and_checks": ["The energy of slip hasn't been checked against measurements."], "members": [{"member": "slip by 1/2[1 -1 0] on (1 1 1)"}, {"member": "slip by 1/2[1 0 -1] on (1 1 1)"}]}]}